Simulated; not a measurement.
{"formula": "CaYZnIn", "space_group": "P4mm", "property": "magnetic moments under pressure", "method": {"name": "r²SCAN, from cells of slightly less and more volume with the shape and atoms relaxed, at 0 K", "program": "dft", "known_error": "In our tests of r²SCAN on three strongly magnetic metals, the net moment's fall with pressure was within 12% of the measured one in two of them, but three times too small in YFe₂, and in 29 crystals whose d ln m/d ln V was 1 or more, another meta-GGA found no magnetic order in half, and typically differed by a factor of two in the rest."}, "caution": "The crystal's structure or ground state is in some doubt; see the notes after the results.", "values": {"log_moment_slope_with_log_volume": -0.05, "hydrostatic_bulk_modulus_GPa": 48.1}, "structure": {"cell": {"a": 3.661, "c": 7.578}, "sites": [["Ca", "1a", 0, 0, 0], ["Y", "1a", 0, 0, 0.4647], ["Zn", "1b", 0.5, 0.5, 0.2472], ["In", "1b", 0.5, 0.5, 0.7267]], "relaxed_in": "r²SCAN", "starting_structure": "a calculated one from the Alexandria database"}, "ground_state": {"method": "r²SCAN", "program": "dft", "energy_above_hull_meV_per_atom": 40, "magnetic_order": "ferromagnetic", "kind_of_order_is_decided_in_this_method": false}, "notes_on_the_results": {"notes": ["With 2% less and more volume (steps of 0.02 in ln V), and the shape and atoms relaxed, in the same magnetic order, the pressure changes by +1.00 and −0.92 GPa, which is a bulk modulus of 48.1 GPa. Each 1% of volume changes a by 0.34% and c by 0.31%.", "The integral of the spin density's size, which is 0.08 μB per atom, changes by +0.07% when squeezed and by −0.14% when stretched, so d ln m/d ln V is −0.05. The net moment changes by +0.002 and −0.002 μB per formula unit.", "The remaining notes are on the crystal's structure and ground state.", "The magnetic order is undecided, since a rougher run with opposed spins, which are slight within the atomic spheres, ended near or below parallel spins and wasn't followed up. DFT often gives a metal weak moments that the real one lacks, so this one's may not be real."]}, "run_times": {"this_property": ["r²SCAN relaxation in a fixed cell, 7 runs (4 atoms, 1,944 k-points, spin-polarised): from 19 s (1 step) to 41 s (2 steps) on 16 vCPUs, summing to 3.3 min."]}}